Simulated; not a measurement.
{"formula": "LaAlO3", "space_group": "I4/mcm", "property": "spin–orbit splittings at the band edges", "method": {"name": "r²SCAN with spin–orbit coupling", "program": "dft", "known_error": "In our tests on 11 semiconductors with no atom heavier than tellurium, r²SCAN's split-off energies were typically 5% under the measured ones (in Carrier and Wei, arXiv:cond-mat/0403409), while its gaps are usually too narrow, and its spin splittings have had only one test against measurement (Sakano et al., arXiv:1205.3005)."}, "notes": ["The bands, and so the gap, were made self-consistent with spin–orbit coupling, with no atom moved.", "The crystal has an inversion, which with time reversal keeps every level twofold, so no band's spins are split.", "Coordinates of k are in the reciprocal axes of the conventional cell.", "The remaining notes are on the crystal's structure and ground state.", "A measured crystal that otherwise matches it is reported with a distortion to a lower symmetry, which the calculated one lacks.", "The gap in r²SCAN is typically 20 to 30% too narrow, by our tests."], "values": {"r²SCAN_gap_without_the_coupling_eV": 4.06, "r²SCAN_gap_with_the_coupling_eV": 4.06, "valence_top_at": "zone-boundary point k = (0, 0, 1)", "conduction_bottom_at": "Γ", "valence_spin_splitting_meV": 0, "valence_spin_splitting_coefficient_α_eV_Å": 0, "conduction_spin_splitting_meV": 0, "conduction_spin_splitting_coefficient_α_eV_Å": 0}, "measured": ["The measured band gap is 5.6 eV, an indirect gap, at room temperature, from Tauc plots, on a single crystal, for the crystal whose published structure has space group R-3c (Nepomniashchaia et al., Optical Materials Express, 2022).", "A measured gap includes the effects of vibrations and of spin–orbit coupling, which usually narrow it, and an optical one is lower again by the exciton's binding. Where the gap is indirect, a value that isn't said to be direct or indirect may be the lowest direct gap.", "Measured on LaAlO3 (perovskite, R-3c): band gap 5.6 eV.", "Measured on LaAlO3 (amorphous): band gap 5.6 eV.", "Measured on LaAlO3 (R-3c): band gap 5.6 eV (single crystal, optical measurement)."], "structure": {"cell": {"a": 5.353, "c": 7.608}, "sites": [["La", "4b", 0, 0.5, 0.25], ["Al", "4c", 0, 0, 0], ["O", "4a", 0, 0, 0.25], ["O", "8h", 0.225, 0.725, 0]], "relaxed_in": "r²SCAN", "starting_structure": "a calculated one from the Materials Project"}, "ground_state": {"method": "r²SCAN", "program": "dft", "energy_above_hull_meV_per_atom": 0, "magnetic_order": "none"}, "notes_on_the_results": {"notes": ["Without the coupling, neither edge is a threefold level that lies clear of the other bands, so no split-off energy is given."]}, "run_times": {"this_property": ["r²SCAN+SOC single point with band energies (10 atoms, 75 k-points, with a search for the band edges over many further k-points): 9 s on 16 vCPUs (AMD EPYC)."]}}